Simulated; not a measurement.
{"formula": "Ca2AuAs2", "space_group": "C2/m", "property": "Mössbauer parameters", "of": {"nucleus": "197Au"}, "method": {"name": "r²SCAN", "program": "dft", "known_error": "Those of linear gold(I) were 11 to 38% too small, and those of square-planar gold(III) up to 1.9 mm/s off, most of all where the measured one is near zero."}, "notes": ["Spin–orbit coupling is left out, which can move the gradients at and beside Au. In our tests it moved some heavy elements' by next to nothing, and Bi's in Bi₂Se₃ by over half.", "The line was fitted to shifts from −1.47 to +2.45 mm/s, so one outside that range may be further off."], "values": {"sites": {"Au": {"isomer_shift_mm_per_s": null, "quadrupole_splitting_mm_per_s": 4.8, "Vzz_1e21_V_per_m2": 45.1, "asymmetry": 0.16, "Vzz_axis": "at 83° to its shortest bond (to As)"}}}, "structure": {"cell": {"a": 11.257, "b": 4.309, "c": 10.664, "beta": 113.82}, "sites": [["Ca", "4i", 0.0841, 0, 0.4038], ["Ca", "4i", 0.304, 0, 0.8409], ["Au", "4i", 0.4231, 0, 0.1867], ["As", "4i", 0.0654, 0, 0.931], ["As", "4i", 0.3293, 0, 0.3693]], "relaxed_in": "r²SCAN", "starting_structure": "a calculated one from the Alexandria database"}, "ground_state": {"method": "r²SCAN", "program": "dft", "energy_above_hull_meV_per_atom": 96, "magnetic_order": "none"}, "notes_on_the_results": {"notes": ["The parameters are for atoms at rest. Velocities are for the γ ray of 77.3 keV. The splitting has the sign of eQVzz, for the ground level's tabulated quadrupole moment Q of +547 mb (Stone, IAEA, INDC(NDS)-0833, 2021).", "At Au the isomer shift comes out as +3.23 mm/s.", "By Löwdin's projections in the DFT code, Au's d orbitals hold 9.64 electrons, and dxy + dx²−y² − (dxz + dyz)/2 − dz² is −0.05, with z along the axis of Vzz. These counts move charge from anions to cations, so they compare only between sites with like neighbours, and to about 0.03 electron. A positive imbalance makes Vzz more positive, but uneven p orbitals, which aren't counted, often outweigh it.", "The isomer shift is against a source in Pt, from the density at the nucleus by a straight line that is fitted to the measured shifts of 12 sites. It misses those by nearly a fifth of their range, so the shift isn't given as a value."]}, "run_times": {"this_property": ["r²SCAN single point with electric field gradients (10 atoms, 1,680 k-points): 45 s on 16 vCPUs (Intel Xeon).", "r²SCAN single point with electric field gradients on a coarser k-mesh as a check (10 atoms, 960 k-points): 1.7 min on 4 vCPUs (Intel Xeon).", "r²SCAN single point (10 atoms, 480 k-points): 25 s on 16 vCPUs (Intel Xeon).", "Together these used 25 vCPU-minutes."]}}